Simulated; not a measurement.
{"formula": "Sr3MgTa2O9", "space_group": "P-3m1", "property": "phonon spectrum", "method": {"name": "harmonic phonons by finite displacements in r²SCAN", "program": "Our DFT code for the forces and phonopy 4.13 for the interpolation, with our own scripts for the force constants and sums", "known_error": "In our tests of r²SCAN, 11 of 136 crystals with a measured structure had an imaginary mode, and in 7 crystals whose lowest mode was at 20i to 73i cm⁻¹, VASP's lay within 9 cm⁻¹ of it."}, "notes": ["The force constants are from frozen waves at 4 distinct wavevectors, on a superlattice that is at least 11 Å across.", "The LO–TO splitting is from Born charges and ε∞ found by perturbation theory in our DFT code with r²SCAN.", "The optical frequencies at Γ are without the shift of the longitudinal modes.", "The zone's boundary is listed only where a wave doubles the cell.", "The dispersion's lines are in the reciprocal axes of the conventional cell, and run from Γ up to the wave that doubles the primitive cell. A point with * is interpolated, which is least sure for the lowest branches, and can make a real mode imaginary. At ζ = 0 the longitudinal modes have their shift for that direction.", "A negative frequency is an imaginary one.", "The values leave out spin–orbit coupling.", "The remaining notes are on the crystal's structure and ground state.", "A real form can lie above another if it is made at high pressure or temperature. DFT can also misrank two forms, as r²SCAN puts rutile above anatase, and hcp Co above bcc.", "In a wide-gap oxide of Ti, V, Nb, Ta, Mo or W, the gap in r²SCAN is typically 0 to 15% below the measured edge of absorption, by our tests."], "caution": "Some of these results are doubtful; see the notes after them.", "values": {"has_imaginary_modes": true, "most_imaginary_frequency_cm-1": -132, "most_imaginary_at": "A", "highest_frequency_cm-1": 884, "optical_frequencies_at_gamma_cm-1": [-23, 35, 43, 43, 80, 80, 91, 93, 93, 97, 97, 100, 102, 110, 110, 206, 206, 213, 221, 233, 233, 241, 241, 267, 361, 369, 369, 383, 383, 412, 412, 428, 442, 585, 585, 645, 645, 645, 698, 698, 852, 879], "highest_longitudinal_frequency_at_gamma_cm-1": 880, "frequencies_at_zone_boundary_cm-1": {"A": [-132, -132, -131, 62, 62, 76, 76, 94, 101, 101, 112, 116, 116, 128, 128, 131, 138, 160, 183, 192, 204, 204, 252, 252, 285, 285, 329, 329, 349, 378, 378, 415, 423, 424, 424, 475, 576, 576, 653, 653, 696, 696, 783, 842, 884], "M": [-112, 73, 74, 82, 85, 89, 92, 93, 95, 110, 124, 129, 135, 135, 153, 157, 169, 177, 195, 210, 216, 236, 273, 275, 308, 317, 322, 342, 342, 364, 364, 399, 400, 425, 447, 465, 569, 603, 603, 660, 694, 707, 807, 849, 858], "L": [40, 74, 76, 82, 82, 84, 87, 95, 96, 98, 110, 117, 130, 151, 154, 160, 162, 180, 182, 224, 232, 241, 252, 258, 301, 311, 321, 347, 350, 353, 363, 391, 396, 430, 450, 458, 578, 578, 627, 648, 699, 709, 799, 843, 864]}, "dispersion_cm-1": {"(ζ, 0, 0)": {"ζ = 0": [-23, 0, 0, 0, 35, 43, 43, 80, 80, 91, 93, 97, 97, 100, 102, 105, 110, 143, 206, 213, 215, 221, 233, 241, 241, 267, 351, 361, 369, 383, 383, 408, 412, 428, 442, 443, 585, 641, 645, 645, 645, 698, 789, 852, 879], "ζ = 1/4*": [-93, 52, 57, 80, 81, 89, 93, 96, 97, 97, 103, 107, 112, 115, 125, 134, 153, 154, 202, 205, 221, 222, 241, 244, 275, 289, 339, 347, 355, 384, 389, 395, 404, 428, 441, 458, 577, 612, 624, 651, 684, 697, 798, 851, 869], "ζ = 1/2": [-112, 73, 74, 82, 85, 89, 92, 93, 95, 110, 124, 129, 135, 135, 153, 157, 169, 177, 195, 210, 216, 236, 273, 275, 308, 317, 322, 342, 342, 364, 364, 399, 400, 425, 447, 465, 569, 603, 603, 660, 694, 707, 807, 849, 858]}, "(ζ, ζ, 0)": {"ζ = 0": [-23, 0, 0, 0, 35, 43, 43, 80, 80, 91, 93, 97, 97, 100, 102, 105, 110, 143, 206, 213, 215, 221, 233, 241, 241, 267, 351, 361, 369, 383, 383, 408, 412, 428, 442, 443, 585, 641, 645, 645, 645, 698, 789, 852, 879], "ζ = 1/3*": [68, 68, 73, 78, 82, 82, 83, 90, 90, 95, 106, 106, 137, 137, 137, 168, 175, 175, 232, 240, 240, 246, 276, 276, 301, 309, 309, 341, 348, 348, 379, 379, 390, 440, 455, 455, 569, 604, 604, 668, 668, 714, 816, 852, 852], "ζ = 1/2": [-112, 73, 74, 82, 85, 89, 92, 93, 95, 110, 124, 129, 135, 135, 153, 157, 169, 177, 195, 210, 216, 236, 273, 275, 308, 317, 322, 342, 342, 364, 364, 399, 400, 425, 447, 465, 569, 603, 603, 660, 694, 707, 807, 849, 858]}, "(0, 0, ζ)": {"ζ = 0": [-23, 0, 0, 0, 35, 43, 43, 80, 80, 91, 93, 93, 97, 97, 100, 110, 110, 157, 206, 206, 213, 221, 233, 233, 241, 241, 347, 369, 369, 383, 383, 412, 412, 417, 428, 469, 585, 585, 645, 645, 698, 698, 778, 852, 880], "ζ = 1/4*": [-111, -102, -102, 41, 41, 75, 86, 86, 93, 97, 97, 107, 112, 112, 121, 121, 125, 153, 205, 205, 206, 206, 244, 244, 256, 256, 348, 355, 355, 378, 378, 417, 419, 419, 425, 472, 580, 580, 649, 649, 697, 697, 780, 847, 882], "ζ = 1/2": [-132, -132, -131, 62, 62, 76, 76, 94, 101, 101, 112, 116, 116, 128, 128, 131, 138, 160, 183, 192, 204, 204, 252, 252, 285, 285, 329, 329, 349, 378, 378, 415, 423, 424, 424, 475, 576, 576, 653, 653, 696, 696, 783, 842, 884]}}, "density_of_states": {"bin_width_cm-1": 50, "percent_of_modes": [1, 17, 14, 8, 7, 6, 7, 8, 6, 3, 0, 4, 3, 5, 1, 1, 3, 3], "percent_imaginary": 2.5}, "mean_frequency_cm-1": null, "zero_point_energy_meV_per_atom": null, "vibrational_entropy_J_per_K_mol_atoms": null, "isochoric_heat_capacity_J_per_K_mol_atoms": null}, "structure": {"cell": {"a": 5.656, "c": 6.954}, "sites": [["Sr", "1a", 0, 0, 0], ["Sr", "2d", "1/3", "2/3", 0.3376], ["Mg", "1b", 0, 0, 0.5], ["Ta", "2d", "1/3", "2/3", 0.8209], ["O", "3e", 0.5, 0, 0], ["O", "6i", 0.1692, 0.8308, 0.672]], "relaxed_in": "r²SCAN", "starting_structure": "a calculated one from the Materials Project"}, "ground_state": {"method": "r²SCAN", "program": "our DFT code", "energy_above_hull_meV_per_atom": 10, "magnetic_order": "none"}, "notes_on_the_results": {"notes": ["There are imaginary modes at 3 of the 4 wavevectors that were calculated. The lowest calculated mode is 132i cm⁻¹ at A. It has 100% of its kinetic energy on O. O moves furthest. So the crystal would distort at 0 K, unless zero-point motion prevents it. Heat can make such a structure stable, which harmonic phonons can't show.", "The sums over the modes don't count as values, since they need every mode to be real. With every imaginary mode, which is 2.5% of all, taken as a real one of the same size, the sums over the zone give a mean frequency of 314 cm⁻¹, a zero-point energy of 58.5 meV per atom, and at 298 K an entropy of 24.8 and a heat capacity of 19.9 J/(K·mol of atoms). The lowest gap in the spectrum runs from 475 to 569 cm⁻¹.", "The remaining notes are on the crystal's structure and ground state.", "The crystal lies 10 meV per atom above another structure of this formula, one from our own calculations in space group P-3c1."]}, "run_times": {"this_property": ["Our DFT code, r²SCAN single point, 17 runs (15 atoms, 4×4×4 k-mesh): 10 to 20 s each on 4 vCPUs (AMD EPYC), summing to 5.2 min.", "Our DFT code, r²SCAN single point, 36 runs (30 atoms, 32 k-points): 11 to 20 s each on 16 vCPUs (AMD EPYC), summing to 8.1 min.", "Our DFT code, r²SCAN DFPT permittivity and Born charges with their ground state (15 atoms, 4×4×4 k-mesh, further k-points of its own for the field's response): 13 s on 16 vCPUs (AMD EPYC).", "phonopy, phonon spectrum and thermal properties from given force constants (15 atoms): 4 s on 4 vCPUs (AMD EPYC).", "phonopy, phonon density of states from given force constants (15 atoms): 2 s on 4 vCPUs (AMD EPYC).", "phonopy, phonon dispersion from given force constants (15 atoms): 2 s on 4 vCPUs (AMD EPYC).", "Together these used 2.6 vCPU-hours."]}}